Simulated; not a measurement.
{"material": "amorphous SiO₂/largely crystalline HfO₂ with an oxide layer of 75% Ba and 25% Nb", "family": "dipole layers between amorphous silica and largely crystalline hafnia", "design": {"dopant": "Nb", "codopant": "Ba", "share": 75}, "added_cations_1e14_per_cm2": {"Ba": 5.44, "Nb": 1.81}, "method": "Learned potentials made this structure. NEP89 quenched the two films, and PET-MAD relaxed them, and then, with every mass set to 25 u, melted the middle of the stack at 5000 K, held it at 3200 K for 4.5 ps, cooled it to 1400 K in 9 ps and then to 100 K, and relaxed it. r²SCAN at 500 eV (PAW, Γ point, dipole correction) then relaxed it for up to 12 steps, towards 0.12 eV/Å. Atoms tagged 0 stayed where the potentials put them, and those tagged 2 moved as one body. The undoped stacks' and crystalline oxides' values were calculated beforehand in the DFT code, with the same PAW files. A threshold shift is the vacuum step of a blank, which is the same stack with a layer of HfO₂, less this stack's.", "check_against_measurements": "This method missed its check: for six elements, differences between mean shifts were 0.32 V off, where 0.25 was allowed and predicting no change gives 0.44. That supports a large change's direction, and not its size. The other quantities are unchecked. No measured shift was compared for Ba. No measured shift was compared for Nb.", "limits": "There is no silicon channel, gate metal or fixed charge, and the layer was put at the interface by hand. The potentials have no explicit long-range electrostatics. PET-MAD's energies favour large dipoles more than r²SCAN's do, so it probably exaggerates differences between layers. The slab's free faces can set its gap. The melt's height is fixed by an assumed volume for each oxide, which the added thickness mostly repeats.", "note": "This is one small glass. Its step scatters from glass to glass by 0.6 to 1.2 V, depending on the layer, so only the mean of many is a prediction. A state's shares are as the DFT code divides it among the atoms, and another division would give other shares.", "zero_of_the_shifts": "The blank only adds HfO₂ to HfO₂, which should shift nothing, yet its vacuum step lies 0.26 ± 0.05 V from that of the stack with no layer, for an unknown cause. So the zero of these shifts is unsure by about that much, and those from the blank were mostly more negative than the measured ones.", "threshold_shift_of_all_cells_V": {"mean": -1.18, "standard_error": 0.075, "cells": 127, "mean_from_the_stack_with_no_layer": -0.92}, "r2SCAN": {"vacuum_step_hafnia_less_silica_eV": -0.683, "slab_gap_eV": 3.162, "highest_filled_state_shares": {"O": 0.94, "Si": 0.01, "Hf": 0.03, "Ba": 0.03, "Nb": 0.0}, "lowest_empty_state_shares": {"O": 0.35, "Si": 0.01, "Hf": 0.02, "Ba": 0.01, "Nb": 0.61}, "threshold_shift_V": -0.233, "largest_force_left_eV_per_angstrom": 0.077, "dopants": {"Ba": {"effective_coordination_number": 4.83, "oxygen_bond_angstrom": 2.683, "share_of_its_oxygens_on_Si": 0.48, "share_of_its_oxygens_on_Hf": 0.48}, "Nb": {"effective_coordination_number": 4.47, "oxygen_bond_angstrom": 1.921, "share_of_its_oxygens_on_Si": 0.33, "share_of_its_oxygens_on_Hf": 0.44}}, "Si_O_Si_bridges": 44, "oxygens_on_one_Si": 8, "O_O_bonds": 0}, "structure_from_the_learned_potentials": {"cell_angstrom": [10.5, 10.5, 30.0], "elements": "O O O O O O O O O O Si O O Si O Si O Si Si Si O O Si O Si Si O O O O O O O O O Si Si Si Si O O O O Si Si Si Si O O O O O O Si O Si Si Si O Si Si O O O Si O O O O O O O O O Hf O O Hf O O O O Hf Hf O Hf Hf O O O O O O O Hf Hf Hf O O O Hf O O O O Hf O O O O O Hf Hf O O O O Hf O O O Hf Hf O O Hf Hf O O O Hf O Hf O O Hf Hf O Hf O Hf O O O O Ba O O Ba O O Nb O Nb Ba Ba Ba O O O O Ba O", "tags": "1111110101100110011011001100011111101000000011001010110101000101010000002122121222221111211211111221122111122212122222112121221122222111112122111111111111111111111", "positions_angstrom": [[1.509, 4.762, 11.557], [3.788, 7.389, 13.094], [9.47, 10.307, 10.839], [1.544, 0.444, 9.99], [9.663, 4.13, 10.8], [10.185, 3.484, 13.343], [4.453, 9.65, 6.875], [9.708, 6.708, 13.834], [8.537, 1.467, 6.426], [8.919, 6.574, 11.231], [3.105, 4.5, 11.342], [7.376, 3.233, 5.113], [0.946, 4.693, 7.115], [3.286, 6.027, 13.916], [5.67, 0.154, 10.704], [6.876, 3.673, 9.037], [5.668, 2.308, 6.638], [5.856, 0.278, 12.342], [1.886, 2.056, 10.301], [7.638, 4.477, 6.154], [7.403, 4.801, 10.053], [6.978, 2.126, 9.532], [7.037, 1.801, 5.899], [3.736, 7.984, 8.934], [0.292, 3.73, 11.861], [10.483, 10.325, 9.616], [4.227, 7.091, 6.527], [0.634, 2.072, 6.707], [2.06, 8.692, 7.008], [8.588, 8.753, 12.702], [3.708, 4.754, 12.864], [3.741, 5.551, 10.254], [7.461, 0.588, 12.541], [0.852, 2.244, 11.527], [0.54, 8.06, 11.898], [10.15, 5.696, 7.139], [9.638, 7.534, 12.382], [1.544, 3.213, 7.444], [5.978, 0.838, 9.286], [6.539, 0.26, 5.522], [0.088, 8.867, 8.841], [5.784, 6.479, 8.504], [7.687, 3.846, 7.652], [4.573, 2.698, 7.764], [5.361, 7.653, 12.545], [4.647, 6.809, 9.656], [0.469, 8.68, 7.259], [9.09, 5.178, 6.014], [5.395, 7.427, 10.94], [5.279, 3.87, 8.679], [5.492, 9.252, 12.866], [10.352, 9.984, 6.483], [3.22, 2.898, 10.875], [8.874, 10.306, 12.355], [9.738, 0.863, 8.613], [0.522, 6.866, 14.868], [5.798, 6.813, 6.897], [8.931, 5.408, 10.124], [4.536, 1.378, 8.72], [9.944, 0.983, 7.013], [3.575, 8.362, 7.345], [6.304, 6.799, 13.464], [6.461, 5.6, 6.068], [1.676, 6.112, 13.991], [6.073, 9.755, 6.738], [4.893, 1.251, 13.135], [9.519, 5.755, 8.632], [6.605, 8.215, 6.586], [3.15, 3.108, 7.104], [6.627, 10.364, 8.154], [1.504, 2.949, 9.032], [10.481, 7.232, 6.742], [4.707, 1.363, 23.069], [2.955, 7.974, 20.394], [1.205, 8.084, 24.459], [1.202, 9.338, 22.876], [8.87, 1.624, 15.38], [6.454, 5.5, 23.358], [4.735, 10.24, 19.19], [1.207, 6.613, 23.071], [6.453, 4.125, 24.829], [8.201, 9.34, 22.876], [9.954, 5.501, 23.359], [4.707, 2.832, 24.46], [8.476, 4.48, 16.209], [1.046, 4.152, 20.657], [2.959, 0.9, 19.326], [2.971, 4.873, 21.012], [8.204, 6.616, 23.069], [5.097, 4.728, 18.732], [9.729, 2.896, 20.744], [1.208, 4.087, 22.879], [1.563, 2.279, 19.931], [6.539, 8.177, 20.359], [6.211, 1.27, 19.576], [1.2, 8.951, 20.799], [4.906, 4.145, 20.59], [2.956, 1.685, 24.886], [2.954, 4.126, 24.837], [6.762, 2.916, 20.527], [8.238, 4.362, 20.695], [9.95, 1.686, 24.886], [2.957, 6.936, 24.887], [8.256, 0.215, 19.298], [6.467, 5.336, 21.254], [8.283, 0.686, 17.119], [8.395, 4.769, 18.75], [6.454, 9.376, 24.834], [8.205, 1.368, 23.06], [4.705, 6.615, 23.067], [2.59, 0.854, 17.329], [9.952, 0.25, 23.36], [6.671, 4.602, 17.304], [6.453, 6.934, 24.886], [9.955, 6.936, 24.885], [4.711, 9.339, 22.874], [4.702, 4.088, 22.878], [2.954, 0.25, 23.359], [6.616, 6.498, 16.987], [4.383, 2.258, 19.867], [1.204, 1.363, 23.076], [4.716, 8.992, 20.77], [4.706, 8.084, 24.458], [9.973, 0.025, 21.306], [2.955, 9.377, 24.828], [8.205, 2.834, 24.455], [10.223, 1.3, 19.691], [10.192, 10.057, 17.155], [8.205, 4.092, 22.873], [6.459, 1.683, 24.883], [8.204, 8.085, 24.46], [9.953, 4.128, 24.83], [6.457, 0.248, 23.358], [6.732, 1.822, 17.745], [1.472, 0.696, 14.925], [10.071, 4.136, 17.264], [8.187, 9.237, 20.788], [2.976, 10.435, 21.226], [1.205, 2.836, 24.463], [1.182, 10.253, 19.312], [2.956, 5.498, 23.363], [9.95, 9.377, 24.831], [2.559, 8.634, 17.144], [0.271, 6.125, 16.302], [0.901, 8.459, 15.055], [3.912, 2.638, 15.074], [6.432, 0.06, 21.265], [10.03, 0.512, 13.221], [8.838, 7.53, 17.671], [9.861, 8.178, 20.268], [9.984, 5.372, 21.266], [1.448, 9.944, 16.553], [0.84, 4.793, 18.778], [10.466, 1.932, 14.588], [2.906, 6.17, 17.908], [2.086, 9.611, 12.776], [5.467, 8.239, 15.749], [9.683, 2.216, 17.99], [5.888, 3.821, 15.708], [7.44, 9.537, 16.668], [0.698, 3.148, 15.848], [7.514, 4.628, 13.856], [3.848, 5.886, 15.385]]}, "structure_after_r2SCAN": {"cell_angstrom": [10.5, 10.5, 30.0], "elements": "O O O O O O O O O O Si O O Si O Si O Si Si Si O O Si O Si Si O O O O O O O O O Si Si Si Si O O O O Si Si Si Si O O O O O O Si O Si Si Si O Si Si O O O Si O O O O O O O O O Hf O O Hf O O O O Hf Hf O Hf Hf O O O O O O O Hf Hf Hf O O O Hf O O O O Hf O O O O O Hf Hf O O O O Hf O O O Hf Hf O O Hf Hf O O O Hf O Hf O O Hf Hf O Hf O Hf O O O O Ba O O Ba O O Nb O Nb Ba Ba Ba O O O O Ba O", "tags": "1111110101100110011011001100011111101000000011001010110101000101010000002122121222221111211211111221122111122212122222112121221122222111112122111111111111111111111", "positions_angstrom": [[1.606, 4.723, 11.463], [3.998, 7.311, 13.085], [9.518, 10.29, 10.818], [1.593, 0.428, 9.908], [9.738, 4.058, 10.731], [10.325, 3.473, 13.271], [4.453, 9.65, 6.875], [9.929, 6.67, 13.798], [8.537, 1.467, 6.426], [9.02, 6.494, 11.259], [3.198, 4.453, 11.262], [7.376, 3.233, 5.113], [0.946, 4.693, 7.115], [3.503, 5.913, 13.834], [5.735, 0.128, 10.699], [6.876, 3.673, 9.037], [5.668, 2.308, 6.638], [5.988, 0.228, 12.334], [1.966, 2.021, 10.249], [7.638, 4.477, 6.154], [7.442, 4.772, 10.067], [6.973, 2.127, 9.524], [7.037, 1.801, 5.899], [3.736, 7.984, 8.934], [0.394, 3.7, 11.784], [10.517, 10.326, 9.597], [4.227, 7.091, 6.527], [0.634, 2.072, 6.707], [2.06, 8.692, 7.008], [8.724, 8.694, 12.696], [3.868, 4.67, 12.745], [3.783, 5.549, 10.2], [7.593, 0.54, 12.528], [0.971, 2.204, 11.507], [0.647, 8.029, 11.796], [10.15, 5.696, 7.139], [9.781, 7.487, 12.355], [1.544, 3.213, 7.444], [5.978, 0.838, 9.286], [6.539, 0.26, 5.522], [0.088, 8.867, 8.841], [5.784, 6.479, 8.504], [7.687, 3.846, 7.652], [4.573, 2.698, 7.764], [5.541, 7.6, 12.497], [4.665, 6.82, 9.646], [0.469, 8.68, 7.259], [9.09, 5.178, 6.014], [5.463, 7.442, 10.888], [5.279, 3.87, 8.679], [5.671, 9.192, 12.848], [10.352, 9.984, 6.483], [3.314, 2.855, 10.779], [9.004, 10.247, 12.352], [9.738, 0.863, 8.613], [0.79, 6.81, 14.762], [5.798, 6.813, 6.897], [8.979, 5.361, 10.126], [4.536, 1.378, 8.72], [9.944, 0.983, 7.013], [3.575, 8.362, 7.345], [6.528, 6.725, 13.337], [6.461, 5.6, 6.068], [1.898, 6.024, 13.869], [6.073, 9.755, 6.738], [5.019, 1.187, 13.127], [9.519, 5.755, 8.632], [6.605, 8.215, 6.586], [3.15, 3.108, 7.104], [6.627, 10.364, 8.154], [1.504, 2.949, 9.032], [10.481, 7.232, 6.742], [5.216, 1.204, 22.83], [3.46, 7.863, 20.121], [1.714, 7.925, 24.22], [1.711, 9.179, 22.637], [9.183, 1.632, 15.236], [6.963, 5.34, 23.12], [5.226, 10.115, 18.952], [1.716, 6.453, 22.832], [6.962, 3.966, 24.59], [8.71, 9.181, 22.637], [10.464, 5.342, 23.12], [5.216, 2.673, 24.222], [8.853, 4.408, 16.007], [1.538, 3.997, 20.425], [3.46, 0.778, 19.097], [3.457, 4.741, 20.798], [8.713, 6.456, 22.83], [5.508, 4.618, 18.54], [10.219, 2.747, 20.507], [1.717, 3.928, 22.64], [2.053, 2.127, 19.705], [7.053, 8.062, 20.078], [6.692, 1.151, 19.38], [1.697, 8.84, 20.55], [5.39, 4.01, 20.382], [3.466, 1.526, 24.648], [3.463, 3.967, 24.598], [7.242, 2.784, 20.333], [8.731, 4.217, 20.478], [10.459, 1.527, 24.647], [3.466, 6.777, 24.648], [8.729, 0.095, 19.081], [6.969, 5.204, 21.02], [8.699, 0.594, 16.927], [8.843, 4.664, 18.536], [6.963, 9.217, 24.595], [8.714, 1.209, 22.822], [5.214, 6.456, 22.828], [3.061, 0.815, 17.097], [10.461, 0.091, 23.121], [7.071, 4.498, 17.117], [6.962, 6.775, 24.647], [10.464, 6.777, 24.646], [5.22, 9.18, 22.635], [5.211, 3.928, 22.639], [3.463, 0.091, 23.12], [6.95, 6.396, 16.797], [4.867, 2.132, 19.653], [1.713, 1.204, 22.837], [5.231, 8.861, 20.526], [5.215, 7.925, 24.22], [10.506, -0.118, 21.052], [3.464, 9.218, 24.589], [8.714, 2.675, 24.216], [10.715, 1.175, 19.428], [10.594, 10.003, 16.987], [8.714, 3.933, 22.634], [6.968, 1.524, 24.645], [8.713, 7.926, 24.221], [10.462, 3.969, 24.591], [6.966, 0.088, 23.119], [7.185, 1.747, 17.57], [1.782, 0.618, 14.754], [10.452, 4.083, 17.074], [8.697, 9.106, 20.553], [3.465, 10.297, 20.982], [1.714, 2.677, 24.224], [1.701, 10.1, 19.012], [3.465, 5.339, 23.125], [10.459, 9.218, 24.592], [3.047, 8.594, 16.809], [0.594, 6.059, 16.198], [1.186, 8.389, 14.933], [4.115, 2.611, 15.101], [6.922, -0.096, 21.037], [10.22, 0.412, 13.164], [9.157, 7.464, 17.445], [10.364, 8.062, 20.011], [10.48, 5.222, 21.031], [1.86, 9.905, 16.38], [1.325, 4.642, 18.56], [10.764, 1.884, 14.426], [3.34, 6.108, 17.785], [2.294, 9.51, 12.653], [5.779, 8.208, 15.644], [10.127, 2.13, 17.781], [6.235, 3.706, 15.568], [7.826, 9.47, 16.442], [1.089, 3.072, 15.644], [7.743, 4.532, 13.71], [4.088, 5.676, 15.276]]}, "run_times": ["melt and quench of 2 cells with the learned potential PET-MAD, 64 runs (163 atoms): 2,901 to 10,385 s each on 4 vCPUs (AMD EPYC, Intel Xeon).", "r²SCAN relaxation, 127 runs (163 atoms): 127 to 1,508 s each on 16 vCPUs (AMD EPYC, Intel Xeon).", "HSE06 single point, 4 runs (163 atoms): 476 to 915 s each on 16 vCPUs (AMD EPYC, Intel Xeon)."]}